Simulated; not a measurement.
{"material": "amorphous Ge₃₇Te₅₆Se₇", "nominal_atomic_percent": {"Ge": 37.0, "Se": 7.0, "Te": 56.0}, "how_its_cells_were_made": "A learned potential (a NEP) cooled 6 melts of about 100 atoms (starting temperature 1200 K) at 0.7 K/ps, under 0.3 GPa, and another, PET-MAD, annealed them. VASP, in r²SCAN+rVV10 without spin, then relaxed each glass's atoms and volume at 0 K. The melts were cooled under a load, which was chosen to bring six trial glasses near their measured densities. So fast a quench leaves more disorder than a real glass has, and the composition may really crystallise or unmix.", "cell": "Number 6 of 6. One cell's values scatter about the glass's.", "atoms_in_the_cell": {"Ge": 37, "Se": 7, "Te": 56}, "structure": {"method": "A learned potential's quench, last relaxed in r²SCAN+rVV10 by our DFT code.", "cubic_cell_side_angstrom": 14.753, "positions_angstrom": {"Ge": [[0.52, 14.37, 1.6], [9.12, 2.09, 11.4], [6.37, 0.44, 8.62], [5.12, 4.65, 2.74], [4.99, 0.73, 2.74], [12.96, 4.58, 5.74], [8.21, 1.84, 2.69], [7.49, 8.87, 0.41], [1.83, 7.81, 4.39], [4.28, 9.7, 8.96], [14.33, 11.17, 13.91], [9.65, 10.41, 13.07], [9.97, 5.75, 11.81], [11.72, 11.87, 6.18], [3.29, 12.28, 14.11], [1.75, 1.45, 12.31], [7.49, 13.28, 4.83], [2.26, 2.88, 1.93], [12.42, 14.7, 13.08], [14.0, 3.47, 8.84], [12.75, 6.14, 3.8], [3.88, 6.52, 6.84], [6.61, 4.41, 9.67], [3.08, 10.17, 12.62], [6.3, 11.56, 2.37], [14.15, 0.42, 6.37], [1.26, 7.25, 10.74], [3.85, 13.18, 10.52], [8.78, 5.58, 2.93], [12.55, 7.99, 13.2], [2.82, 3.9, 9.29], [5.13, 9.77, 4.97], [12.38, 3.51, 13.46], [1.34, 7.1, 0.52], [3.5, 6.72, 11.55], [0.36, 11.89, 4.68], [13.34, 8.58, 7.34]], "Se": [[5.37, 9.8, 1.1], [2.41, 8.52, 2.26], [3.72, 8.02, 13.57], [3.67, 2.66, 3.86], [14.19, 1.59, 13.41], [10.76, 6.57, 13.92], [2.64, 5.67, 4.77]], "Te": [[12.83, 14.02, 10.57], [6.9, 13.39, 0.57], [13.95, 8.34, 4.61], [1.37, 11.79, 1.19], [2.87, 0.7, 0.62], [7.87, 4.34, 12.39], [5.31, 7.32, 9.87], [9.94, 13.92, 6.29], [1.27, 14.43, 4.29], [5.38, 0.46, 11.05], [1.67, 13.37, 12.05], [2.58, 9.48, 6.22], [9.04, 14.12, 2.17], [7.66, 8.74, 12.56], [1.2, 9.82, 10.7], [4.58, 12.66, 3.94], [10.6, 1.51, 14.07], [0.35, 3.21, 6.31], [13.47, 9.03, 0.62], [14.08, 6.15, 12.1], [12.44, 12.21, 3.66], [1.25, 5.92, 8.5], [14.45, 2.86, 2.51], [10.15, 13.17, 9.97], [11.81, 9.89, 11.58], [6.47, 9.88, 7.34], [14.07, 12.27, 7.26], [6.42, 7.33, 5.85], [10.47, 7.4, 3.64], [6.36, 2.67, 1.04], [7.26, 6.28, 0.88], [10.23, 3.49, 2.28], [9.65, 10.28, 0.98], [7.19, 4.65, 4.77], [8.91, 12.87, 12.37], [3.64, 4.16, 11.78], [10.83, 9.58, 6.9], [7.5, 12.91, 7.88], [12.39, 12.8, 0.08], [1.34, 1.68, 9.49], [8.15, 2.35, 8.6], [13.84, 5.39, 1.49], [11.33, 3.69, 10.86], [8.19, 10.54, 3.86], [11.03, 2.8, 5.93], [4.19, 0.62, 7.09], [12.1, 1.42, 8.3], [6.94, 1.33, 4.95], [3.06, 4.84, 0.48], [5.27, 11.07, 11.27], [12.07, 0.36, 4.42], [3.38, 12.83, 7.96], [9.72, 7.54, 9.9], [8.68, 5.54, 8.3], [12.19, 6.1, 7.67], [4.68, 3.87, 7.43]]}}, "density": {"method": "The volume that VASP's r²SCAN+rVV10 gave after the learned potential's quench.", "known_error": "It was about 4% under the measured density in 32 chalcogenide glasses and films.", "g_per_cm3": 5.37}, "thermal_conductivity": {"method": "Calculated by the harmonic theory of Allen and Feldman, in r²SCAN+rVV10 without spin, by our plane-wave PAW DFT code. That relaxed the cell's atoms again at its volume, to 0.003 eV/Å, and found its force constants by perturbation theory, at 300 eV and Γ. They were interpolated to 4×4×4 wavevectors. The long-ranged forces of the Born charges are left out in this cell, where the filled and empty levels at that k-point, which may be a defect's, lie within 0.5 eV, and the levels there are smeared by 0.05 eV. A mode's diffusivity sums its couplings to the others by the heat flux, and we gave that sum's delta function a Gaussian's standard deviation of 0.31 meV, which is four spacings of the lower half of the modes. The modes have Bose–Einstein statistics, and the structure is frozen at every temperature. Anharmonicity, the long free paths of sound waves, any electrons' heat and a film's interfaces are left out.", "known_error": "It usually reads low, and it failed its check on changes. For about 35 chalcogenide glasses and films at room temperature, it gave a median of about 0.75 of the measured value, and 0.6 to 1.15 for eight in ten. Most bulk selenides read about 0.7, as did Ge₂Sb₂Te₅, the best-measured film, while one laboratory's films and two Te-rich glasses mostly read high. It followed the changes among bulk Ge–Ga–Se glasses, but among like tellurides it did worse than assuming none. Other temperatures are unchecked, and many such glasses soften or crystallise below 600 K.", "at_300_k_w_per_m_k": 0.15, "along_x_y_and_z_at_300_k_w_per_m_k": [0.127, 0.198, 0.124], "by_temperature_w_per_m_k": {"100 K": 0.141, "150 K": 0.146, "200 K": 0.148, "250 K": 0.149, "300 K": 0.15, "400 K": 0.151, "500 K": 0.151, "600 K": 0.151}}, "run_times": ["r²SCAN+rVV10 relaxation, perturbation theory and Allen–Feldman sums in our DFT code (100 atoms): 1,245 s on 16 vCPUs (AMD EPYC)."]}